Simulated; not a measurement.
{"material": "amorphous Si₅₅Ge₃₄Ca₁₁ oxide", "family": "silicate glasses and oxynitrides", "design": {"base": "Si", "second": "Ca", "second_percent": 11, "third": "Ge", "third_percent": 34, "fourth": null, "fourth_percent": 0, "nitrogen": 0}, "nominal_atomic_percent": {"Ca": 3.81, "Ge": 11.76, "O": 65.4, "Si": 19.03}, "method": "The learned potential PET-MAD-S 1.6 cooled 6 melts of about 100 atoms (starting temperature 3900 to 4500 K) at 87 to 98 K/ps, with its pressure corrected to DFT's, to 45% of their starting temperature, and then to 300 K in a few ps. r²SCAN+rVV10 then relaxed each glass's atoms and volume at 0 K. Springs kept the hot anions from pairing. So fast a quench leaves more disorder than a real glass has, and the composition may really crystallise or unmix. VASP then calculated the cells in r²SCAN+rVV10 at one k-point, without spin. A cell counts as relaxed if no force is over 0.15 eV/Å. A learned potential proposes how the ions follow a strain or a field, and directions in which it slides are pinned. That can leave one cell's modulus a fifth too high. The moduli are Voigt's averages, an upper bound. Neighbours are counted within 1.32 times the cation's usual distance to its three nearest anions, and their means are over the cations. The mean bond length averages each kind of bond's median. The formation energy is from the elements' crystals and molecules, whose runs had their own cutoff and k-meshes, with no correction. The electrons' responses are plain r²SCAN's. The spectrum is of independent electrons on a finer mesh, with the empty bands raised by HSE06's shift. Tauc's line is fitted where α is 30,000 to 200,000 per cm, and no gap is given where it ends well below the cells' lowest transitions. The index is at 633 nm, from ε∞ in a finite field, with that spectrum's dispersion.", "check_against_measurements": {"summary": "Against measurements on dense films and bulk glasses of oxides and oxynitrides, this method's mean error, and its root-mean-square error in a change, were: density 1% low and 5% (45 cases); Young's modulus 18% low and 21% (29 cases); index 1% high and 3% (34 cases); dielectric constant κ 3% low and 37% (76 cases); Tauc gap 13% low and 23% (31 cases, and 1 with no value). Over amorphous materials of all sorts, they were 1% high and 2% for 50 bond lengths, and 1% high and 13% for 53 coordination numbers. No formation energy or thermal conductivity was compared.", "properties": {"density": {"bar": "met", "least_change_taken_as_resolved": "12%"}, "Young's modulus": {"bar": "missed, with an error in a change of 21% (23% among films), against a bar of 11% and 64% for predicting no change", "least_change_taken_as_resolved": "26%"}, "refractive index": {"bar": "missed, with an error in a change of 4.1% among films, against a bar of 3.5% and 19% for predicting no change", "least_change_taken_as_resolved": "7%"}, "dielectric constant κ": {"bar": "missed, with an error in a change of 37% (45% among films), against a bar of 15% and 90% for predicting no change", "least_change_taken_as_resolved": "45%"}, "Tauc gap": {"bar": "missed, with an error in a change of 23%, against a bar of 9% and 39% for predicting no change", "least_change_taken_as_resolved": "26%"}, "mean bond length": {"bar": "missed, with an error in a change of 2.7% among films, against a bar of 2% and 22% for predicting no change", "least_change_taken_as_resolved": "4%"}, "mean coordination number": {"bar": "missed, with an error in a change of 13% (15% among films), against a bar of 10% and 69% for predicting no change", "least_change_taken_as_resolved": "17%"}}}, "density_g_per_cm3": {"mean": 2.948, "standard_error": 0.02, "cells": 6}, "youngs_modulus_gpa": {"mean": 61.738, "standard_error": 1.802, "cells": 5}, "refractive_index": {"mean": 1.567, "standard_error": 0.004, "cells": 4}, "static_dielectric_constant": {"mean": 5.521, "standard_error": 0.143, "cells": 4}, "tauc_gap_ev": {"mean": 5.579, "standard_error": 0.227, "cells": 4}, "mean_coordination": {"mean": 4.269, "standard_error": 0.03, "cells": 6}, "mean_bond_length_angstrom": {"mean": 1.79, "standard_error": 0.005, "cells": 6}, "formation_energy_ev_per_atom": {"mean": -2.57, "standard_error": 0.007, "cells": 6}, "reuss_lower_bound_on_youngs_modulus_gpa": 56.572, "neighbours": {"Ca": {"O": {"number": 5.957, "median_distance_angstrom": 2.426}}, "Ge": {"O": {"number": 4.155, "median_distance_angstrom": 1.755}}, "O": {"Ca": {"number": 0.349, "median_distance_angstrom": 2.426}, "Ge": {"number": 0.751, "median_distance_angstrom": 1.755}, "Si": {"number": 1.16, "median_distance_angstrom": 1.622}}, "Si": {"O": {"number": 4.0, "median_distance_angstrom": 1.622}}}, "spectrum": {"note": "Near and below the gap it includes the defect states that so fast a quench leaves.", "photon_energy_ev": [4.6, 5.1, 5.6, 6.1, 6.6, 7.1, 7.6, 8.1, 8.6], "epsilon_2": [0.001, 0.006, 0.033, 0.074, 0.192, 0.426, 0.567, 0.847, 1.081]}, "notes_on_the_results": {"remarks": ["Cell 2 gave no elastic constants. They came out unstable, which this method's noise can cause.", "HSE06's highest filled and lowest empty levels at Γ, which may be a defect's, lie 5.03, 5.06, 4.51, 5.01 eV apart in the cells. It puts the six levels on each side of the gap 1.30 eV further apart, on average, than r²SCAN does.", "Tauc's line is fitted to the cells' mean r²SCAN spectrum of independent electrons, raised by that much, where α is 30,000 to 200,000 cm⁻¹. α first reaches 10,000 cm⁻¹ at 6.00 eV and 100,000 cm⁻¹ at 7.30 eV.", "The cells' own indices are 1.563, 1.569, 1.561, 1.577, and those cells' mean density is 2.938 g/cm³."]}, "run_times": ["melt and quench on the learned potential PET-MAD-S 1.6 (with VASP's single points, to correct its pressure), 6 runs (98 to 101 atoms): 4,382 to 7,487 s each on 4 vCPUs (Intel Xeon).", "r²SCAN+rVV10 relaxation in VASP, 6 runs (98 to 101 atoms): 880 to 2,944 s each on 16 vCPUs (AMD EPYC, Intel Xeon).", "r²SCAN response to a field in VASP, 4 runs (98 to 101 atoms): 2,046 to 3,010 s each on 16 vCPUs (AMD EPYC).", "r²SCAN+rVV10 force constants in VASP, 4 runs (98 to 101 atoms): 1,002 to 3,490 s each on 16 vCPUs (AMD EPYC, Intel Xeon).", "r²SCAN+rVV10 elastic constants in VASP, 5 runs (98 to 101 atoms): 1,752 to 2,816 s each on 16 vCPUs (AMD EPYC).", "HSE06 levels in VASP, 4 runs (98 to 101 atoms): 217 to 312 s each on 16 vCPUs (AMD EPYC).", "r²SCAN optical spectrum in VASP, 4 runs (98 to 101 atoms): 459 to 1,282 s each on 16 vCPUs (AMD EPYC, Intel Xeon).", "r²SCAN response to a field in VASP (again, by damped steps, as the Born charges had missed their sum rule), 3 runs (98 to 101 atoms): 3,251 to 5,839 s each on 16 vCPUs (AMD EPYC).", "r²SCAN+rVV10 elastic constants in VASP, with no result: 2,657 s on 16 vCPUs (AMD EPYC)."]}